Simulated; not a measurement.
{"formula": "Li5ReO6", "space_group": "C2/m", "property": "electric field gradients and quadrupole couplings", "method": {"name": "r²SCAN", "program": "dft", "known_error": "In our tests on 74 crystals, 83 quadrupole couplings of various elements lay typically 10% from the measured ones, and within 25% four times in five, though small ones can be far off."}, "notes": ["The gradients are for atoms at rest. Vzz is the tensor's principal value of largest size. A coupling is the size of eQVzz/h, for the isotope's tabulated quadrupole moment Q (Stone, IAEA, INDC(NDS)-0833, 2021). A site's number counts its element's sites in the structure's order. The gradients are calculated with harder PAW data than usual, which can change the gradients at elements other than Re by about a tenth.", "Spin–orbit coupling is left out, which can move the gradients at and beside Re. In our tests it moved some heavy elements' by next to nothing, and Bi's in Bi₂Se₃ by over half.", "The remaining notes are on the crystal's structure and ground state.", "The gap in r²SCAN is typically 20 to 30% too narrow, by our tests."], "structure": {"cell": {"a": 5.029, "b": 8.676, "c": 4.997, "beta": 110.03}, "sites": [["Li", "2a", 0, 0, 0], ["Li", "4g", 0, 0.3233, 0], ["Li", "4h", 0, 0.1663, 0.5], ["Re", "2d", 0, 0.5, 0.5], ["O", "4i", 0.2717, 0, 0.7266], ["O", "8j", 0.2304, 0.3468, 0.734]], "relaxed_in": "r²SCAN", "starting_structure": "a measured one from the Crystallography Open Database"}, "values": {"sites": {"Li1": {"Vzz_1e21_V_per_m2": 0.084, "asymmetry": 0.6, "isotope": "7Li", "quadrupole_coupling_size_MHz": 0.081, "highest_NQR_line_MHz": 0.043}, "Li2": {"Vzz_1e21_V_per_m2": -0.04, "asymmetry": 0.42, "isotope": "7Li", "quadrupole_coupling_size_MHz": 0.039, "highest_NQR_line_MHz": 0.02}, "Li3": {"Vzz_1e21_V_per_m2": -0.018, "asymmetry": 0.58, "isotope": "7Li", "quadrupole_coupling_size_MHz": 0.017, "highest_NQR_line_MHz": 0.009}, "Re": {"Vzz_1e21_V_per_m2": -6.31, "asymmetry": 0.29, "Vzz_axis": "towards a neighbouring O", "isotope": "187Re", "quadrupole_coupling_size_MHz": 296, "highest_NQR_line_MHz": 87.4}, "O1": {"Vzz_1e21_V_per_m2": 0.85, "asymmetry": 0.35, "isotope": "17O", "quadrupole_coupling_size_MHz": 0.527, "highest_NQR_line_MHz": 0.154}, "O2": {"Vzz_1e21_V_per_m2": 1.71, "asymmetry": 0.44, "isotope": "17O", "quadrupole_coupling_size_MHz": 1.06, "highest_NQR_line_MHz": 0.306}}}, "ground_state": {"method": "r²SCAN", "program": "dft", "energy_above_hull_meV_per_atom": 0, "magnetic_order": "none"}, "notes_on_the_results": {"notes": ["By Löwdin's projections, Re's d orbitals hold 4.54 electrons, and dxy + dx²−y² − (dxz + dyz)/2 − dz² is −0.01, with z along the axis of Vzz. These counts move charge from anions to cations, so they compare only between sites with like neighbours, and to about 0.03 electron. A positive imbalance makes Vzz more positive, but uneven p orbitals, which aren't counted, often outweigh it."]}, "run_times": {"this_property": ["r²SCAN single point with electric field gradients (12 atoms, 448 k-points, 800 eV cutoff): 29 s on 4 vCPUs (AMD EPYC).", "r²SCAN single point (12 atoms, 448 k-points): 10 s on 4 vCPUs (AMD EPYC).", "Together these used 2.6 vCPU-minutes."]}}